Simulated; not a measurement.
{"formula": "BaPd5Si3", "space_group": "Cmcm", "property": "Bader charges", "method": {"name": "r²SCAN, with Bader's analysis of the density", "program": "our DFT code", "known_error": "In our tests on over 100 crystals, our DFT code's and VASP's mean charges of an element differed by 0.01 e in the median, and by about 0.3 e at most, in perchlorates, where our DFT code's match a calculation with all the electrons."}, "notes": ["Sites are numbered by element in the order of the structure's list, and are given only where an element's atoms differ by 0.05 e or more.", "A Bader charge is not an oxidation state: in a salt it's usually smaller, and in an alloy it also counts how the atoms share the space.", "Our own script averages the atoms' charges, and gives any maximum of the density on a bond between two like atoms of a non-metal or metalloid to those atoms.", "Electrons between the atoms, as in an electride, count as an atom's unless the density has a maximum there."], "structure": {"cell": {"a": 3.93, "b": 12.706, "c": 12.847}, "sites": [["Ba", "4c", 0, 0.1591, 0.25], ["Pd", "4a", 0, 0, 0], ["Pd", "8f", 0, 0.2024, 0.5681], ["Pd", "8f", 0, 0.4463, 0.1449], ["Si", "4c", 0, 0.8894, 0.25], ["Si", "8f", 0, 0.3838, 0.5313]], "relaxed_in": "r²SCAN", "starting_structure": "a calculated one from the Alexandria database"}, "values": {"mean_charges_e": {"Ba": 1.32, "Pd": -0.56, "Si": 0.5}, "charges_of_unlike_sites_e": {"Pd1": -0.5, "Pd2": -0.54, "Pd3": -0.62, "Si1": 0.33, "Si2": 0.58}, "mean_basin_volumes_Å3": {"Ba": 25.2, "Pd": 18.5, "Si": 14.2}}, "ground_state": {"method": "r²SCAN", "program": "our DFT code", "energy_above_hull_meV_per_atom": 0, "magnetic_order": "none"}, "run_times": {"this_property": ["Our DFT code, r²SCAN single point with Bader charges (18 atoms, 324 k-points): 25 s on 16 vCPUs (AMD EPYC)."]}}